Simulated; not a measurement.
{"formula": "Cs3Ca2H7", "space_group": "I4/mmm", "property": "effective masses", "method": {"name": "r²SCAN without spin–orbit coupling or phonons, as the bare bands' conductivity masses, averaged over each edge's carriers at 300 K", "program": "The DFT code and BoltzTraP2 26.3.1", "known_error": "In our tests against HSE06 with spin–orbit coupling, r²SCAN's mean masses were 8% off for the electrons of 12 semiconductors and 13% off for the holes of nine, which were mostly too light."}, "notes": ["A carrier's mass is the harmonic mean over directions.", "The distance to the next band is the least at one k-point, among the states within 0.1 eV of the edge.", "Values are capped at 50 mₑ. A heavier mass is only rough, and the interpolation's noise can make it far too light.", "Coordinates of k are in the reciprocal axes of the conventional cell.", "The remaining notes are on the crystal's structure and ground state.", "The gap in r²SCAN is typically 20 to 30% too narrow, by our tests."], "values": {"electron_mass_mₑ": 0.73, "electron_masses_by_direction_mₑ": {"in the ab plane": 0.48, "along c": "over 50"}, "electron_density_of_states_mass_mₑ": 2.2, "effective_density_of_conduction_states_at_300_K_per_cm3": 8.1e+19, "conduction_bottom_at": "zone-boundary point k = (0.5, 0, 0.5)", "distance_to_the_next_conduction_band_eV": 0.47, "hole_mass_mₑ": 1.6, "hole_masses_by_direction_mₑ": {"in the ab plane": 1.1, "along c": 21}, "hole_density_of_states_mass_mₑ": 3.4, "effective_density_of_valence_states_at_300_K_per_cm3": 1.6e+20, "valence_top_at": "zone-boundary point k = (0.5, 0, 0.5)", "distance_to_the_next_valence_band_eV": 0.01}, "structure": {"cell": {"a": 4.596, "c": 24.734}, "sites": [["Cs", "2a", 0, 0, 0], ["Cs", "4e", 0, 0, 0.186], ["Ca", "4e", 0, 0, 0.4066], ["H", "2b", 0, 0, 0.5], ["H", "4e", 0, 0, 0.314], ["H", "8g", 0, 0.5, 0.0937]], "relaxed_in": "r²SCAN", "starting_structure": "a calculated one, made by putting other elements into a structure from the Materials Project or the Crystallography Open Database and relaxing it with the learned potential PET-OMat"}, "ground_state": {"method": "r²SCAN", "program": "dft", "energy_above_hull_meV_per_atom": 2, "magnetic_order": "none"}, "notes_on_the_results": {"notes": ["Electrons, whose edge lies at the zone-boundary point k = (0.5, 0, 0.5): 0.48 mₑ in the ab plane and 420 along c, with a harmonic mean of 0.73. Their density-of-states mass, with all bands and valleys, is 2.18 mₑ. At the edge's own wavevector, the next band lies 0.54 eV higher. Among the states within 0.1 eV of the edge, that vertical distance falls to about 0.47 eV."]}, "run_times": {"this_property": ["r²SCAN single point with band energies (12 atoms, 49 k-points, bands at 30 k-points): 6 s on 4 vCPUs (AMD EPYC).", "r²SCAN single point with band energies, 4 runs (12 atoms, 49 k-points): from 5 s (bands at 136 k-points) to 8 s (bands at 320 k-points) on 16 vCPUs, summing to 25 s.", "BoltzTraP2, band interpolation and Boltzmann transport (12 atoms, 3 bands, 306 irreducible k-points): 3 s on 4 vCPUs (AMD EPYC).", "Together these used 7.3 vCPU-minutes."]}}